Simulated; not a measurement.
{"fragment": "CHCHCC", "formula": "C4H2", "face": "Mo(110)", "about": "Part of a network of reactions for the thermal atomic layer deposition of Mo on itself. The slab was cut from the crystal at rev-vdW-DF2's lattice (a = 3.149 Å), and is 6.7 Å thick, with its lowest 50% of atoms held. In rev-vdW-DF2's tests of this slab with Cl, CO and an adatom, a finer k-mesh than the energies' moved an energy of adsorption by up to 0.03 eV (1.5%), a wider cell (where the site was the same) by 0.02 eV (0.8%), and more held layers by 0.02 eV (0.9%), where the percentages are of those energies' mean size. ", "method": "Plane-wave PAW DFT. rev-vdW-DF2 made the structures and vibrations, from starts that learned potentials proposed, and r²SCAN+rVV10, optB88-vdW and RPBE are single points on those structures. optB88-vdW is close kin to rev-vdW-DF2, so their agreement shows little, and RPBE has no dispersion, so it binds large fragments too weakly. A star marks what is adsorbed. Each fragment is alone in its cell on a clean face, where a film that grows is crowded and rough. Energies are electronic, with no zero-point energy unless they say so. The slab is Mo64, with its lowest 32 atoms held, in a cell of 1.12 nm² by 22.5 Å, with a dipole correction. Its k-mesh is 2×2 shifted for structures and 3×3 for energies, which are extrapolated from a Gaussian smearing of 0.2 eV. Each energy had a search for lower electronic states. rev-vdW-DF2's also tested for a magnet, and the other methods have spin only where it found one. Free molecules and solids were relaxed in rev-vdW-DF2 too, in cells and meshes of their own, and each method has one cutoff for them and the slab. Atoms count as bonded within 1.22 times the sum of their covalent radii plus 0.1 Å, and hollows of different stacking aren't told apart. Wavenumbers are with the slab held still, so by the reduced mass the stretch of a bond to one of its atoms is too low, by up to about half where that atom is much the lighter.", "search": "The learned potential PET-MAD relaxed 56 starts, which were made by docking it at random sites. It then tried 32 changes to the lowest. Another learned potential relaxed 96 more starts. DFT relaxed 3 of the proposed structures.", "known_errors": ["Against 9 binding energies of H, O and small molecules on Ru, Rh and Ir, derived from measurements, the mean absolute error was 0.33 eV (29% of the mean size) in rev-vdW-DF2, 0.49 (43%) in r²SCAN+rVV10, 0.33 (29%) in optB88-vdW and 0.29 (25%) in RPBE. In rev-vdW-DF2, all of them were too strong. RPBE's error is mostly that of NH₃ and two alkanes, which it binds too weakly or not at all. In rev-vdW-DF2, 7 differences between them of over 0.2 eV (0.61 on average) were 25% off, and 100% had the right sign. So rev-vdW-DF2 missed our pass mark (0.2 eV and 25%, with differences under 50% off and 85% right in sign). Trends between faces are barely tested. No measured case had a halogen, a precursor or a large ligand, or was on Mo or a compound.", "A random 75 early fragments were searched again, about three times as hard and from another seed. In rev-vdW-DF2 that found a state over 0.1 eV lower (3% of a mean formation energy) in 6 of them, by at most 0.8 eV. The larger ones among them had had about 50 to 65 starts on PET-MAD, where later ones have 112."], "first_starts_that_became_something_else_on_PET-MAD": {"CHCCC* + H*": 1, "cyclo[C(C)CHCH]*": 1}, "formation_energy_eV": {"reaction": "4 CH4(g) → CHCHCC* + 7 H2(g)", "rev-vdW-DF2": 3.07, "r²SCAN+rVV10": 3.47, "optB88-vdW": 3.19, "RPBE": 4.43, "range": "1.36 eV, 38% of their mean size (0.40 eV without RPBE)", "signs": "agree"}, "in_rev-vdW-DF2": {"bonded": "C to 3 Mo (×3); C to 1 Mo", "bonds_to_the_slab_Å": {"C1–Mo(s)": [2.05, 2.21, 2.21], "C2–Mo(s)": [2.18, 2.24, 2.56], "C3–Mo(s)": [2.29], "C5–Mo(s)": [2.19, 2.29, 2.34]}, "own_bonds_Å": {"C1–C2": 1.38, "C2–C3": 1.42, "C3–H4": 1.1, "C3–C5": 1.45, "C5–H6": 1.13}, "bader_charge_e": -1.85, "bader_charges_e": {"C1": -0.71, "C2": -0.52, "C3": -0.06, "H4": 0.06, "C5": -0.62, "H6": 0.0}, "work_function_eV": {"clean": 4.84, "with_it": 4.68}, "d_band_centre_of_the_bonded_atoms_when_clean_eV": -0.21, "largest_move_of_a_slab_atom_Å": 0.16, "wavenumbers_cm-1": "221 262 318 356 381 394 427 506 620 695 802 868 1046 1140 1252 1465 2681 3019", "poses_and_their_eV_above_it_on_the_structures_mesh": [["C to 3 Mo (×3); C to 1 Mo", 0.0], ["C to 3 Mo (×4)", 0.05], ["C to 3 Mo (×2); C to 2 Mo; C to 1 Mo; H to 1 Mo", 0.56]], "structure_Å": "C1 0.00 0.00 1.38; C2 -0.90 1.03 1.56; C3 -1.76 1.95 2.22; H4 -2.36 1.66 3.09; C5 -1.91 3.26 1.61; H6 -2.68 3.87 2.17; Mo(s) -1.48 -0.95 0.04; Mo(s) 0.46 1.64 -0.03; Mo(s) 1.31 -0.98 0.15; Mo(s) -2.44 1.66 0.06; Mo(s) -3.36 4.25 0.05; Mo(s) -0.58 4.18 0.12"}, "run_times": ["a search for a fragment's poses with the learned potential PET-MAD (70 atoms): 122 s on 16 vCPUs (AMD EPYC).", "relaxations with a learned potential, and not DFT (70 atoms): 17 s on one shared H100.", "rev-vdW-DF2 relaxation of a slab, 4 runs (64 to 70 atoms): 29 to 70 s each on 16 vCPUs (AMD EPYC).", "rev-vdW-DF2 single point on a slab, with a search for lower electronic states, 4 runs (64 to 70 atoms): 19 to 242 s each on 16 vCPUs (AMD EPYC).", "r²SCAN+rVV10 single point on a slab, with a search for lower electronic states, 2 runs (64 to 70 atoms): 118 to 123 s each on 16 vCPUs (AMD EPYC).", "optB88-vdW single point on a slab, with a search for lower electronic states, 2 runs (64 to 70 atoms): 37 to 46 s each on 16 vCPUs (AMD EPYC).", "RPBE single point on a slab, with a search for lower electronic states, 2 runs (64 to 70 atoms): 32 to 37 s each on 16 vCPUs (AMD EPYC).", "rev-vdW-DF2 force constants of an adsorbate by finite differences in the DFT code (70 atoms): 380 s on 16 vCPUs (AMD EPYC)."]}